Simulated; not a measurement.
{"formula": "FeIr5", "space_group": "Cm", "property": "relaxed structure and formation energy", "method": {"name": "r²SCAN", "program": "dft", "known_error": "On magnetic metals in our tests, it missed measured formation enthalpies by 0.08 eV per atom and volumes by 2% on average. Its competing phases and elements may have used any of our builds. Put on one zero, their energies agreed within 0.13 meV per atom in nine of ten, but about one magnetic run in fifty ended in another state."}, "notes": ["A learned potential took the relaxation's first steps, and DFT finished it. No distortion of lower symmetry was looked for, except any that an order of spins or orbitals brings, so the crystal may be unstable against one.", "The values with spin–orbit coupling rest on a further run, with no atom moved and the spins started along c. All the others leave it out.", "The hull is built from a list of measured and predicted phases of these elements, in the same method. Most of those were relaxed by a learned potential and then loosely by DFT, which in a few left the potential's cell as it was.", "In our tests the cohesive energies of 22 transition metals missed by 0.4 eV per atom on average, and a compound carries its elements' errors in proportion.", "The states at the Fermi level are averaged over about 0.1 eV.", "A label such as Ir1 counts that element's sites, in the structure's order.", "The formation energy is relative to ferromagnetic bcc Fe and fcc Ir.", "r²SCAN puts the magnetic metals Cr, Fe and Co too low in energy beside many of their compounds, so one that has been made can seem unstable, most of all where that element is among its competing phases. In our tests, the formation energies of CoSb, Co₂P, Zr₂Co, HfCo₂, FeGe, FeSi and Cr₃Si lay about 0.1 to 0.2 eV per atom above measured ones, but those of Pt's alloys with Cr or Fe (CrPt₃, FePt, FePt₃ and Fe₃Pt) lay about as far below.", "r²SCAN can give a metal moments that are too large, or that the real one lacks, and can choose the wrong order."], "values": {"formation_energy_eV_per_atom": -0.032, "energy_above_hull_meV_per_atom": 54, "cohesive_energy_eV_per_atom": 6.75, "band_gap_eV": 0.0, "states_at_fermi_level_per_eV_per_atom": 0.91, "unenhanced_sommerfeld_coefficient_mJ_per_K2_per_mol_of_atoms": 2.15, "density_g_per_cm3": 20.15, "volume_Å3_per_atom": 13.97, "magnetic_order": "antiferromagnetic", "kind_of_order_is_decided_in_this_method": true, "net_moment_μB_per_formula_unit": 0.0, "formation_energy_with_spin_orbit_eV_per_atom": -0.034, "band_gap_with_spin_orbit_eV": 0.0, "states_at_fermi_level_with_spin_orbit_per_eV_per_atom": 0.91, "dimensions_of_bonding": 3, "is_polar": true, "nearest_neighbours_Å": {"Ir–Ir": 2.65, "Fe–Ir": 2.66}, "neighbours": {"Fe": "10 Ir at 2.66 to 2.71 Å and 2 Fe at 2.72 Å [anticuboctahedron]", "Ir1": "11 Ir at 2.67 to 2.74 Å and 1 Fe at 2.69 Å [anticuboctahedron]", "Ir2": "10 Ir at 2.67 to 2.77 Å and 2 Fe at 2.68 Å [anticuboctahedron]", "Ir3": "10 Ir at 2.65 to 2.77 Å and 2 Fe at 2.69 Å [anticuboctahedron]", "Ir4": "10 Ir at 2.65 to 2.77 Å and 2 Fe at 2.71 Å [anticuboctahedron]", "Ir5": "3 Fe (1 at 2.66 and 2 at 2.67 Å) and 9 Ir at 2.67 to 2.74 Å [anticuboctahedron]"}, "lowest_mixture_of_other_formulas": [{"formula": "FeIr7", "space_group": "Fm-3m", "share_of_atoms": 0.889, "formation_energy_eV_per_atom": -0.071, "structure_is_from": "Alexandria"}, {"formula": "FeIr", "space_group": "Pm-3m", "share_of_atoms": 0.111, "formation_energy_eV_per_atom": -0.2, "structure_is_by_analogy": true}], "energy_above_that_mixture_meV_per_atom": 54}, "structure": {"cell": {"a": 9.837, "b": 2.72, "c": 6.476, "beta": 104.68}, "sites": [["Fe", "2a", 0, 0, 0], ["Ir", "2a", 0.0553, 0, 0.6143], ["Ir", "2a", 0.3342, 0, 0.6754], ["Ir", "2a", 0.3894, 0, 0.2767], ["Ir", "2a", 0.6658, 0, 0.3317], ["Ir", "2a", 0.7234, 0, 0.9509]], "relaxed_in": "r²SCAN", "before_relaxation": {"source": "a calculated one from the Alexandria database", "space_group": "Cm", "cell": {"a": 9.962, "b": 2.732, "c": 6.47, "beta": 104.62}, "sites": [["Fe", "2a", 0, 0, 0], ["Ir", "2a", 0.0555, 0, 0.6171], ["Ir", "2a", 0.3345, 0, 0.6762], ["Ir", "2a", 0.3893, 0, 0.2769], ["Ir", "2a", 0.664, 0, 0.3304], ["Ir", "2a", 0.7209, 0, 0.9495]]}}, "notes_on_the_results": {"notes": ["Another structure of this formula, one from Alexandria in space group Cmmm, lies 32 meV per atom below the crystal. That structure has a formation energy of −0.063 eV per atom and 13.9 Å³ per atom, and is listed with 6 atoms in its primitive cell. On its own mesh of k-points, that structure's gap is zero in r²SCAN."]}, "run_times": {"relaxation_and_ground_state": ["The learned potential PET-OMat, first guess at the structure, which DFT may not use (6 atoms): 6 s on 4 vCPUs (AMD EPYC).", "r²SCAN single point, 4 runs (6 atoms): from 14 s (120 k-points, spin-polarised) to 27 s (588 k-points, spin-polarised, light settings) on 4 vCPUs (AMD EPYC), summing to 81 s.", "r²SCAN single point, 13 runs (spin-polarised): from 12 s (6 atoms, 648 k-points, light settings) to 71 s (24 atoms, 160 k-points, light settings) on 16 vCPUs (AMD EPYC), summing to 6.7 min.", "r²SCAN relaxation, 6 runs (spin-polarised): from 15 s (6 atoms, 480 k-points, 5 steps) to 2.1 min (24 atoms, 120 k-points, 5 steps) on 16 vCPUs (AMD EPYC), summing to 4.7 min.", "r²SCAN single point with band energies (12 atoms, 576 k-points, bands at 360 k-points, spin-polarised): 78 s on 16 vCPUs (AMD EPYC).", "r²SCAN single point with density of states (12 atoms, 120 k-points, 960-point k-mesh for the density of states, spin-polarised): 42 s on 16 vCPUs (AMD EPYC).", "r²SCAN+SOC single point with density of states (12 atoms, 120 k-points, 960-point k-mesh for the density of states): 71 s on 16 vCPUs (AMD EPYC).", "Together these used 4.0 vCPU-hours."]}}